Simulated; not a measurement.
{"formula": "GaAs", "space_group": "P6_3mc", "property": "point defect", "of": {"defect": "As vacancy"}, "method": {"name": "HSE06 supercell at one k-point, with the atoms held where r²SCAN left them after a search in PBEsol, and corrected for its size", "program": "VASP 6.6.1, with our DFT code for the band gap and the permittivities, and pydefect 0.10.1 for the correction", "known_error": "Seven anion vacancies' levels were 0.5 eV from measured ones on average."}, "notes": ["Charges from +3 to −3 were calculated, in a supercell of 48 atoms whose images lie 10.4 Å apart. There, at one mean-value k-point, away from Γ, VASP relaxed 21 defect structures with PBEsol, and then, with r²SCAN, the best at each charge that the defect held. A relaxation stops, often at its first step in the second functional, once it is predicted to gain under 4 meV more in the first or 8 meV in the second, and that gain is counted. One that runs out of steps may have up to 50 meV left. The size correction (after Kumagai and Oba) uses a static permittivity of 12.7 to 13.4 by axis."], "caution": "Some of these results are doubtful; see the notes after them.", "values": {"host_band_gap_eV": 1.34, "stable_charges": [1, -1, -3], "further_charges_may_be_stable": true, "transition_levels": [{"charges": "+1/-1", "above_valence_band_eV": 0.72, "below_conduction_band_eV": 0.63}, {"charges": "-1/-3", "above_valence_band_eV": 0.98, "below_conduction_band_eV": 0.36}]}, "structure": {"cell": {"a": 3.994, "c": 6.587}, "sites": [["Ga", "2b", "1/3", "2/3", 0], ["As", "2b", "1/3", "2/3", 0.3739]], "relaxed_in": "r²SCAN", "starting_structure": "a calculated one from the Open Quantum Materials Database"}, "ground_state": {"method": "r²SCAN", "program": "our DFT code", "energy_above_hull_meV_per_atom": 11, "magnetic_order": "none"}, "notes_on_the_results": {"notes": ["VASP then ran HSE06 on seven of the defect's structures and on the perfect cell, with the atoms held. Those are the states that were stable in r²SCAN or might become so, and the hybrid hasn't tested any other charge. The valence-band top is the perfect cell's highest level, moved by r²SCAN's step from its k-point to the true top, and the gap of 1.3 eV is HSE06's by our DFT code.", "As the Fermi level rises through the gap, the defect's charge goes from +1 to −1, then −3. (+1/−1) lies 0.72 eV above the valence-band top and 0.63 eV below the conduction-band bottom. It takes more than one electron at once, but there the charge 0 lies 0.10 eV higher, so near that a negative U isn't shown. (−1/−3) lies 0.98 eV above the valence-band top and 0.36 eV below the conduction-band bottom. It takes more than one electron at once (negative U), and there the charge −2 lies 0.22 eV higher.", "Counting from the valence-band top, the study from r²SCAN's energies, in the same gap, has (+1/−1) at 0.59 eV; (−1/−3) at 0.79 eV.", "At a charge of +1, its 4 nearest Ga (at first 2.45 Å away) move by up to 0.4 Å outwards and 0.5 Å inwards. At a charge of −1, its 4 nearest Ga (at first 2.45 Å away) move about 0.45 Å inwards. At a charge of −3, one Ga atom nearby moves 2.4 Å, into the empty site, and then has 3 Ga at 2.43 Å.", "At a charge of −3 it has in effect become Ga on As's site beside a vacancy of Ga. No barrier to that change was calculated, so a plain vacancy may persist, with other levels. Only the nearest neighbours are listed, so longer bonds may be left out.", "The remaining notes are on the crystal's structure and ground state.", "The crystal lies 11 meV per atom above another structure of this formula, a measured one (COD 9008845) in space group F-43m.", "At its size, the gap in r²SCAN is typically 20 to 40% too narrow, by our tests, and can be under half the real one."]}, "run_times": {"this_property": ["Our DFT code, r²SCAN single point (4 atoms, 144 k-points): 5 s on 4 vCPUs (AMD EPYC).", "Our DFT code, HSE06 single point with band energies (4 atoms, 196 k-points, bands at 1 k-point): 20 s on 16 vCPUs (AMD EPYC).", "Our DFT code, r²SCAN single point with band energies (4 atoms, 320 k-points, bands at 4 k-points): 7 s on 4 vCPUs (AMD EPYC).", "Our DFT code, r²SCAN DFPT Γ-point phonons, permittivity and Born charges with their ground state (4 atoms, 320 k-points, 1,152-point k-mesh for the density and further k-points of its own for the field's response): 88 s on 4 vCPUs (AMD EPYC).", "pydefect, finite-size charge corrections, 30 runs: 2 to 4 s each on 4 vCPUs, summing to 75 s.", "Its runs, timed or not, include those on the perfect crystal, and the semilocal search for the defect's structures."]}}